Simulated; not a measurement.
{"what": "The passage of one Rh atom through monolayer h-BN with no defect, at 2% biaxial tension.", "series": ["Metals through monolayer h-BN with no defect, at 2% biaxial tension (the metal changes)", "Rh through monolayer h-BN with no defect, under biaxial tension (the strain changes)"], "method": "Plane-wave PAW DFT in our DFT code, with a smooth cutoff about 510 eV, Gaussian smearing of 0.01 eV, a dipole correction and a search for lower electronic states at each minimum and top. Structures, and every value that names no other method, are from r²SCAN+rVV10 on Γ alone, at its own lattice constant. The values of HSE06+rVV10, rev-vdW-DF2, RPBE are single points at those structures, and not their own minima or saddles. HSE06's rVV10 has our DFT code's own fitted damping. RPBE has no dispersion. The periodic cell is neutral, with one guest, and the sheet free-standing, with no substrate, metal film or field. Energies are static, with no zero-point or thermal terms, and with collinear spin and no spin–orbit coupling.", "search": "The learned potential PET-MAD-S 1.6 proposed the structures: it dropped the atom on up to ten spots of each face (or of one, where they're alike) and put it at 16 random places in the sheet, all within 2.3 Å of the cell's middle, and relaxed 8 ways through, of which 2 had their minima relaxed in DFT. The minima and tops given here were then relaxed in r²SCAN+rVV10, with every atom free and the cell fixed, the tops by a climbing elastic band. The atom was also dropped on any of the usual sites that those lacked in r²SCAN+rVV10 itself. The path is the lowest over all those hops, which may be joined through copies by symmetry. Hops that looked far lower than the highest weren't climbed. No path was tried on which the atom stays behind in place of one of the sheet's, so a lower route may exist.", "lab_check": "The barriers are unchecked, as we found no measured one for a metal's passage through a known opening. Against related measurements, mostly on supported sheets or bulk crystals, r²SCAN+rVV10 missed two of our marks. Taking a top under the free atom's energy plus 0.3 eV as passable, it gave 4 of 5 reported outcomes (3 of them inferred with DFT's help), but not the only one that was blocked, Au at bilayer silica. For K on graphene it gave a binding 46% (0.46 eV) stronger, and a height just over 7% lower, than those on graphite, against marks of 25% and 7%. It met our marks on 6 bond lengths in graphene's holes (1.2% off on average; 4 are EXAFS fits of N-doped carbon powders) and on adatoms' sites and magnetism (5 of 6 right, but not Co's site).", "known_errors": "The search can miss a lower path or minimum. A second one, with other random starts and twice the effort, moved 5 of 58 random cases' barriers by over 0.1 eV: one down by 0.4 eV (53%), and four up by 8 to 14%. Another learned potential led DFT to a barrier over 0.1 eV lower in 2 of 27 (by 4 to 5%), and to such a deeper minimum in 1 of 28 (by 7% of its binding). Cells about twice as large moved 10 barriers by 0.05 eV on average (1.5% of their mean, but 45% of the smallest), and their binding energies by up to 7%, though the cases that depend most on the k-mesh weren't among them. In 4 cases VASP, on the same structures, differed by up to 0.02 eV in the barrier (at most 8%) and up to 0.13 eV in the binding energy (29% of that one).", "definitions": "A minimum counts if the guest has pulled none of the sheet's atoms from its place, or else only where no other was found. A landing is the lowest such one that an atom dropped from that side relaxed into, which can lie within the sheet, or at which the proposed paths stopped at over 0.5 Å from the middle on that side, if the way from there has the same top. A barrier is the path's top over that landing, so it leaves out the energy to get away again afterwards. The binding energy is the free atom's and the empty sheet's, less that of the deepest minimum that counts, which needn't lie on the path. A height is over the sheet's middle plane, as that lies about the atom. The solid metal is fcc Rh.", "empty_sheet": {"cell": "B36N36", "unstrained_lattice_constant_A": 2.499, "faces_are_alike": true, "widest_straight_channel_radius_to_the_nuclei_A": 1.47, "buckling_A": 0.0, "cell_moment_muB": {"r²SCAN+rVV10": 0.0, "HSE06+rVV10": 0.0, "rev-vdW-DF2": 0.0, "RPBE": 0.0}, "highest_filled_and_lowest_empty_level_from_the_upper_vacuum_eV": {"r²SCAN+rVV10": [-6.12, -0.92], "HSE06+rVV10": [-6.66, -1.05]}}, "free_atom_moment_muB": {"r²SCAN+rVV10": 3.0, "HSE06+rVV10": 3.0, "rev-vdW-DF2": 3.0, "RPBE": 3.0}, "energies": {"barrier_from_above_eV": {"r²SCAN+rVV10": 5.67, "HSE06+rVV10": 6.17, "rev-vdW-DF2": 5.53, "RPBE": 5.63}, "binding_energy_eV": {"r²SCAN+rVV10": 1.15, "HSE06+rVV10": 1.09, "rev-vdW-DF2": 1.47, "RPBE": 0.73}, "top_over_the_free_atom_eV": {"r²SCAN+rVV10": 4.53, "HSE06+rVV10": 5.08, "rev-vdW-DF2": 4.06, "RPBE": 4.9}, "deepest_minimum_over_the_solid_metal_eV": {"r²SCAN+rVV10": 4.64}, "top_over_the_solid_metal_eV": {"r²SCAN+rVV10": 10.31}}, "agreement": {"barrier_from_above": "The 4 functionals span 0.64 eV (11% of r²SCAN+rVV10's value), and agree on the sign.", "binding_energy": "The 4 functionals span 0.74 eV (64% of r²SCAN+rVV10's value), and agree on the sign.", "top_over_the_free_atom": "The 4 functionals span 1.02 eV (23% of r²SCAN+rVV10's value), and agree on the sign."}, "rates": {"about": "log₁₀ of the passages a second of an atom at the upper landing, by Arrhenius's law with an assumed, and not calculated, attempt frequency of 10¹³ per second. It leaves out getting away on the far side, and the atom's leaving by easier ways.", "at_100_C": {"r²SCAN+rVV10": -63.6, "HSE06+rVV10": -70.3, "rev-vdW-DF2": -61.7, "RPBE": -63.0, "spread_in_decades": 8.6}, "at_400_C": {"r²SCAN+rVV10": -29.5, "HSE06+rVV10": -33.2, "rev-vdW-DF2": -28.4, "RPBE": -29.2, "spread_in_decades": 4.8}}, "landing_from_above": {"height_A": 1.93, "nearest_neighbours_A": {"N": [2.11], "B": [2.25, 2.27]}, "guest_hirshfeld_moment_muB": 0.93, "guest_bader_charge_e": 0.13, "largest_move_of_a_sheet_atom_A": 0.09, "cell_moment_muB": {"r²SCAN+rVV10": 1.0, "HSE06+rVV10": 1.0, "rev-vdW-DF2": 1.0, "RPBE": 1.0}, "highest_filled_and_lowest_empty_level_from_the_upper_vacuum_eV": {"r²SCAN+rVV10": [-4.25, -3.1], "HSE06+rVV10": [-5.02, -2.43]}}, "top_of_the_path": {"height_A": 0.08, "nearest_neighbours_A": {"B": [1.9, 1.99, 2.45], "N": [1.94, 2.09]}, "guest_hirshfeld_moment_muB": 0.69, "guest_bader_charge_e": 0.05, "sheet_bonds_opened": ["B–N from 1.47 to 3.40 Å", "B–N from 1.47 to 2.99 Å"], "largest_move_of_a_sheet_atom_A": 1.91, "cell_moment_muB": {"r²SCAN+rVV10": 1.0, "HSE06+rVV10": 1.0, "rev-vdW-DF2": 1.0, "RPBE": 1.0}, "highest_filled_and_lowest_empty_level_from_the_upper_vacuum_eV": {"r²SCAN+rVV10": [-4.94, -4.03], "HSE06+rVV10": [-5.57, -3.45]}, "energy_of_bending_the_sheet_alone_eV": 10.9}, "path": {"about": "From above to below, in r²SCAN+rVV10. Energies count from the landing from above, and the images' include the smearing's entropy.", "steps": [{"minimum_eV": 0.0, "height_A": 1.93, "nearest_neighbours_A": {"N": [2.11], "B": [2.25, 2.27]}}, {"hop": "climbed", "top_eV": 4.31, "images_height_A": [1.93, 1.92, 1.92, 1.94, 1.75, 1.4, 1.18], "images_eV": [0.0, 0.0, 0.03, 0.27, 2.77, 4.31, 4.24], "images_cell_moment_muB": [1.0, 1.0, 1.0, 1.0, 1.0, 1.0, 1.0]}, {"minimum_eV": 4.24, "height_A": 1.18, "nearest_neighbours_A": {"B": [1.92, 2.01, 2.42], "N": [2.02, 2.04]}}, {"hop": "climbed", "top_eV": 5.67, "images_height_A": [1.18, 1.16, 0.74, 0.08, -0.93, -1.37, -1.69, -1.89, -1.93], "images_eV": [4.24, 4.24, 4.65, 5.67, 4.8, 4.14, 1.42, 0.24, 0.0], "images_cell_moment_muB": [1.0, 1.0, 1.0, 1.0, 1.0, 1.0, 1.0, 1.0, 1.0]}, {"minimum_eV": 0.0, "height_A": -1.93, "nearest_neighbours_A": {"N": [2.11], "B": [2.25, 2.27]}}], "higher_paths_tops_eV": [7.0]}, "structures": {"about": "Cartesian positions in Å, from r²SCAN+rVV10, of the guest and of 24 of the sheet's atoms about its way.", "cell": [[15.296, 0.0, 0.0], [-7.648, 13.247, 0.0], [0.0, 0.0, 14.0]], "empty": ["B 0.00 1.47 0.00", "N 1.27 0.74 0.00", "B -1.27 3.68 0.00", "N 0.00 2.94 0.00", "B 2.55 -2.94 0.00", "B 1.27 -0.74 0.00", "N 2.55 -1.47 0.00", "B 2.55 1.47 0.00", "N 3.82 0.74 0.00", "B 1.27 3.68 0.00", "N 2.55 2.94 0.00", "B 3.82 -0.74 0.00", "N -3.82 0.74 0.00", "B -2.55 -2.94 0.00", "N -1.27 -3.68 0.00", "B -3.82 -0.74 0.00", "N -2.55 -1.47 0.00", "B -2.55 1.47 0.00", "N -1.27 0.74 0.00", "N -2.55 2.94 0.00", "B 0.00 -2.94 0.00", "N 1.27 -3.68 0.00", "B -1.27 -0.74 0.00", "N 0.00 -1.47 0.00"], "landing_from_above": ["Rh -0.69 0.42 1.94", "B 0.01 1.49 0.08", "N 1.29 0.73 0.01", "B -1.27 3.69 0.00", "N 0.00 2.96 0.01", "B 2.55 -2.95 -0.01", "B 1.29 -0.74 -0.01", "N 2.56 -1.48 -0.02", "B 2.56 1.47 0.01", "N 3.83 0.73 0.00", "B 1.28 3.69 0.01", "N 2.55 2.94 0.01", "B 3.83 -0.74 -0.01", "N -3.83 0.74 0.00", "B -2.55 -2.95 0.01", "N -1.27 -3.68 0.01", "B -3.83 -0.74 0.00", "N -2.56 -1.48 0.02", "B -2.57 1.49 -0.01", "N -1.29 0.74 -0.06", "N -2.55 2.95 -0.01", "B 0.00 -2.95 0.00", "N 1.28 -3.69 -0.01", "B -1.28 -0.75 0.09", "N 0.01 -1.48 -0.01"], "top_of_the_path": ["Rh -0.23 0.73 0.43", "B -0.62 2.16 1.62", "N 1.42 0.57 -0.58", "B -1.36 3.85 0.40", "N -0.08 3.28 0.96", "B 2.60 -3.02 -0.29", "B 1.38 -0.87 -0.49", "N 2.63 -1.58 -0.34", "B 2.55 1.39 -0.20", "N 3.85 0.69 -0.15", "B 1.26 3.72 0.39", "N 2.47 2.89 0.12", "B 3.87 -0.79 -0.23", "N -3.81 0.76 0.31", "B -2.51 -2.99 -0.09", "N -1.25 -3.75 -0.20", "B -3.75 -0.72 0.16", "N -2.48 -1.51 0.04", "B -2.70 1.65 0.75", "N -1.72 1.35 1.75", "N -2.60 3.07 0.30", "B 0.05 -3.08 -0.35", "N 1.32 -3.77 -0.31", "B -1.13 -0.98 -0.02", "N 0.07 -1.64 -0.49"]}, "run_times": ["relaxation with r²SCAN+rVV10 in our DFT code (2 atoms): 4 s on 8 vCPUs (AMD EPYC).", "starting structures, relaxed by the learned potential PET-MAD-S 1.6 (72 atoms): 57 s on 4 vCPUs (AMD EPYC).", "r²SCAN+rVV10 relaxations in our DFT code, with searches for lower electronic states, 8 runs (72 to 73 atoms): 24 to 447 s each on 16 vCPUs (AMD EPYC).", "a search for resting places and paths, by the learned potential PET-MAD-S 1.6 (73 atoms): 910 s on 8 vCPUs (Intel Xeon).", "r²SCAN+rVV10 climbing elastic band in our DFT code, with a search for lower electronic states at its top, 3 runs (73 atoms): 702 to 1,154 s each on 16 vCPUs (AMD EPYC).", "single points in our DFT code, with searches for lower electronic states, by r²SCAN+rVV10, rev-vdW-DF2, RPBE, 4 runs (1 to 73 atoms): 53 to 176 s each on 16 vCPUs (AMD EPYC).", "HSE06+rVV10 single point in our DFT code, started from r²SCAN+rVV10's, with searches for lower electronic states, 4 runs (1 to 73 atoms): 14 to 20 s each on one H200.", "single points in our DFT code, with searches for lower electronic states, by r²SCAN+rVV10 (72 atoms): 82 s on 16 vCPUs (AMD EPYC).", "r²SCAN+rVV10 relaxation of the solid metal in our DFT code (1 atoms): 10 s on 8 vCPUs (AMD EPYC)."]}